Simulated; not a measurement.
{"formula": "Sc2Ir5P2", "space_group": "P4/mmm", "property": "optical response and colour of a metal", "method": {"name": "r²SCAN", "program": "dft", "known_error": "In our tests on 21 metals, its reflectance near 633 nm missed the measured one by 4 percentage points in the median, but by 19 to 28 in copper, TiN and AuAl₂, and in an earlier test by 38 in VN."}, "notes": ["The spectrum is that of independent particles, without local fields or spin–orbit coupling. The free electrons' damping isn't calculated, but taken as 0.1 eV. The transitions between bands are smeared by 0.1 eV, and their lifetimes, which would smooth peaks and dips, are left out.", "A reflectance is a flat surface's at normal incidence, and the colour is that of its mirror reflection in daylight. They and ε are means over polarisations. The film is free-standing and has that mean ε, and the sunlight is AM1.5G. The sphere is far smaller than the wavelength, and a value for a range is a mean over photon energy.", "The lowest plasmon is taken as the first energy at which ε₁ rises through zero with an ε₂ under 2, or under 5 if that zero is sharp. The strongest peak of energy loss can lie far higher. Over 8 eV ε₁ often grazes zero, so the plasmon can be many eV wide, and another zero could have counted. Its energy hasn't been tested against measurement."], "structure": {"cell": {"a": 4.006, "c": 8.431}, "sites": [["Sc", "1a", 0, 0, 0], ["Sc", "1b", 0, 0, 0.5], ["Ir", "1c", 0.5, 0.5, 0], ["Ir", "4i", 0, 0.5, 0.2374], ["P", "2h", 0.5, 0.5, 0.3689]], "relaxed_in": "r²SCAN", "starting_structure": "a calculated one from the Alexandria database"}, "values": {"unscreened_plasma_energy_of_free_electrons_eV": 3.37, "least_unscreened_plasma_energy_over_polarisations_eV": 2.9, "polarisation_of_plasmon_and_onset": "across c", "lowest_plasmon_eV": 23.88, "interband_onset_eV": null, "reflectance_percent": {"450 nm": 53, "550 nm": 57, "633 nm": 58, "650 nm": 58}, "permittivity_at_633_nm": {"ε1": 10, "ε2": 32}, "interband_ε2": {"0.5 eV": 44, "0.75 eV": 21, "1 eV": 22, "1.25 eV": 22, "1.5 eV": 26, "2 eV": 32, "3 eV": 21, "5 eV": 10}, "colour_CIELAB": {"L*": 80, "a*": 0, "b*": 3, "C*": 3}, "sunlight_absorbed_by_an_opaque_piece_percent": 45, "daylight_through_a_10_nm_film_percent": 15, "width_of_hyperbolic_range_eV": 0.0, "absorption_of_a_small_sphere_in_water_um2_per_um3": {"400 to 700 nm": 10, "700 to 1350 nm": 3.2}, "mean_interband_ε2_from_800_to_2500_nm": 25}, "ground_state": {"method": "r²SCAN", "program": "dft", "energy_above_hull_meV_per_atom": 0, "magnetic_order": "none"}, "notes_on_the_results": {"notes": ["The DFT code found the electrons' ground state again for the spectrum, with its own PAW datasets, at the structure that an earlier build had relaxed. The spectrum's ε₁ includes, at each photon energy, the part from the empty bands above those that are summed, and from the atoms' cores where their datasets allow that.", "The free electrons' plasma energy is 3.37 eV (3.6 across c and 2.9 along c). The plasmon is given for light polarised across c, where the crystal conducts best. That polarisation's ε₁ first rises through zero at 0.75 eV, but with an ε₂ of 25 that is too damped to count as a plasmon. The lowest zero that is sharp, or has little loss, is the plasmon at 23.88 eV.", "Up to 8 eV, the mean ε₂ of the transitions between bands has a local peak of 33 at 1.9 eV. For light polarised across c, the ε₂ of the transitions between bands is already over 1 at 0.3 eV, the lowest energy that is looked at, so no onset is given. A clear window, in which it stays under 1 just above the plasmon, is looked for only where the plasmon lies under 5 eV.", "At 633 nm, depending on the polarisation, it reflects 57% across c and 60% along c, a contrast of 4 points by the unrounded values.", "The absorption of a small sphere of it in water has no strong, clear peak between 0.5 and 5 eV, but rises to 48 μm² per μm³ by 5 eV. The sphere's plasmon needs ε₁ near −3.5 and a small ε₂.", "From 4.54 eV to 5.30 eV, ε₁ is negative for one polarisation and positive for another, and that is the widest of several such stretches. But to count as hyperbolic it has to be larger in size than ε₂ in both, and no such range is 0.05 eV wide. Within that stretch it comes nearest at 5.04 eV, where ε is −2.3 + 10i across c and 1.8 + 11i along c."]}, "run_times": {"this_property": ["r²SCAN single point with independent-particle optics (9 atoms, 432 k-points, 78 empty bands, k·p interpolation between the k-points): 3.6 min on 16 vCPUs (Intel Xeon)."]}}